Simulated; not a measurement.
{"formula": "Y5Ni2Te2", "space_group": "Cmcm", "property": "orbital make-up of the electronic states", "method": {"name": "r²SCAN+rVV10, with Löwdin's projections of the states", "program": "our DFT code", "known_error": "In our tests on 61 crystals, our DFT code and VASP agreed within 0.05 eV on a centre and 1 point on a share nine times in ten, but another choice of orbitals often changes a share by 10 to 60% of itself, and typically moves a centre by 0.1 eV, or by 0.3 for an early metal's d and 0.7 for a metal's p."}, "notes": ["Our DFT code projects the states on free atoms' orbitals, made orthogonal by Löwdin's method, and our own script averages over energy, so counts and shares are approximate.", "A shell's centre is the mean energy of the middle 80% of its filled states, over all its element's atoms, and its marks are the means around their 10% and 90% points. Its count includes its share of the bonds, so a formally empty shell has one too.", "Energies are from the Fermi level, and states are counted down to −12 eV, or −17 for Y 4d, Te 5s and Te 5p. A shell may have gaps between its marks, so its centre is a mean and needn't be a level. Weight in a distant band can pull a mark far out, and the centre too.", "Densities of states are of both spins, and are converged to about 5%, except beside narrow peaks and in dips. Those at the Fermi level are averaged over about 0.1 eV, so beside a steep edge they take in its tail.", "The rest of the states lies in shells that aren't named, such as most elements' outer s, or in no orbital, as between the atoms. Most metals' empty p shells aren't projected on, so their neighbours' counts and shares take in part of that weight.", "The d shell of Y is wide enough to take in part of the neighbours' states, so its weight in the filled states and at the Fermi level can be too high.", "These states are calculated without spin–orbit coupling, which would split Te 5p."], "values": {"filled_shells": {"Y 4d": {"electrons_per_atom": 2.1, "centre_eV": -2.09, "lower_mark_eV": -5.5, "upper_mark_eV": -0.2}, "Ni 3d": {"electrons_per_atom": 8.8, "centre_eV": -2.13, "lower_mark_eV": -2.9, "upper_mark_eV": -1.3}, "Te 5s": {"electrons_per_atom": 1.7, "centre_eV": -12.41, "lower_mark_eV": -12.9, "upper_mark_eV": -10.8}, "Te 5p": {"electrons_per_atom": 4.5, "centre_eV": -4.12, "lower_mark_eV": -5.4, "upper_mark_eV": -2.3}}, "states_at_the_fermi_level_per_eV_per_atom": 0.81, "mean_states_per_eV_per_atom_in_ranges_from_the_fermi_level": {"−1.5 to 0 eV": 0.72, "−0.3 to 0 eV": 0.71, "0 to 0.3 eV": 0.96, "0 to 1.5 eV": 0.83}, "shares_at_the_fermi_level_percent": {"Y 4d": 71, "Ni 3d": 10, "Te 5p": 3, "the rest": 15}, "states_at_the_fermi_level_per_eV_per_atom_of_its_element": {"Y 4d": 1.03, "Ni 3d": 0.38, "Te 5s": 0.011, "Te 5p": 0.11}}, "structure": {"cell": {"a": 3.982, "b": 14.984, "c": 14.894}, "sites": [["Y", "4c", 0, 0.1052, 0.25], ["Y", "8f", 0, 0.2412, 0.6279], ["Y", "8f", 0, 0.4602, 0.1234], ["Ni", "4c", 0, 0.3173, 0.25], ["Ni", "4c", 0, 0.9116, 0.25], ["Te", "8f", 0, 0.1157, 0.0402]], "relaxed_in": "r²SCAN+rVV10", "starting_structure": "a calculated one from the Materials Project"}, "ground_state": {"method": "r²SCAN+rVV10", "program": "our DFT code", "energy_above_hull_meV_per_atom": 0, "magnetic_order": "none"}, "notes_on_the_results": {"notes": ["Within 1.5 eV of the Fermi level the density of states, per eV and atom and averaged over about 0.1 eV, is highest (1.73) at the lower end of that range. Within 1.5 eV of the Fermi level it is lowest (0.44) at −0.60 eV."]}, "run_times": {"this_property": ["Our DFT code, r²SCAN+rVV10 single point with density of states (18 atoms, 243 k-points, 1,445-point k-mesh for the density of states): 3.2 min on 16 vCPUs (Intel Xeon)."]}}